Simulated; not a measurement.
{"formula": "Au3SnP7", "space_group": "P2_1/m", "property": "phonon spectrum", "method": {"name": "harmonic phonons by finite displacements in r²SCAN", "program": "The DFT code for the forces and phonopy 4.13 for the interpolation, with our own scripts for the force constants and sums", "known_error": "In our tests of r²SCAN on insulators without moments, the highest optical frequency at Γ, without any longitudinal shift, was typically 1.3% from the measured one (91 crystals) and the entropy at 298 K 1.2% (62), with nine in ten within about 6 and 4%, but one soft polar mode was 30% too low."}, "notes": ["The force constants are from frozen waves at 8 distinct wavevectors, on a superlattice that is at least 12 Å across.", "The sums over the modes are given whether or not the crystal survives to each temperature, and leave out anharmonicity and thermal expansion.", "An instability between the calculated wavevectors could be missed, as could a weak one to a uniform strain.", "The Debye temperature is that of a Debye spectrum with the same mean frequency, and can lie far from the usual one, which rests on the sound waves.", "The dispersion's lines are in the reciprocal axes of the conventional cell, and run from Γ up to the wave that doubles the primitive cell. A point with * is interpolated, which is least sure for the lowest branches, and can make a real mode imaginary. Without the LO–TO splitting, its longitudinal modes may be too low at ζ = 0, and any interpolated point is less sure.", "Wavevectors q are in the reciprocal axes of the conventional cell.", "The values leave out spin–orbit coupling."], "caution": "Some of these results are doubtful; see the notes after them.", "values": {"has_imaginary_modes": false, "highest_frequency_cm-1": 470, "optical_frequencies_at_gamma_cm-1": [47, 47, 49, 50, 60, 60, 63, 71, 72, 74, 76, 77, 78, 83, 87, 96, 104, 104, 113, 143, 143, 145, 153, 155, 159, 162, 171, 175, 199, 204, 207, 225, 225, 230, 237, 275, 286, 289, 293, 315, 321, 322, 337, 338, 343, 347, 354, 386, 400, 406, 413, 435, 441, 441, 442, 448, 449, 455, 455, 455, 456, 461, 461], "frequencies_at_zone_boundary_cm-1": {"q = (0, 1/2, 0)": [32, 32, 41, 41, 44, 44, 49, 49, 67, 67, 71, 71, 75, 75, 80, 80, 85, 85, 104, 104, 106, 106, 143, 143, 147, 147, 156, 156, 165, 165, 188, 188, 212, 212, 225, 225, 234, 234, 279, 279, 291, 291, 317, 317, 330, 330, 338, 338, 353, 353, 390, 390, 410, 410, 440, 440, 444, 444, 448, 448, 453, 453, 457, 457, 461, 461], "q = (1/2, 0, 0)": [39, 42, 44, 46, 48, 58, 63, 64, 67, 70, 76, 76, 79, 80, 81, 82, 84, 88, 101, 107, 109, 118, 133, 140, 141, 162, 163, 165, 177, 187, 191, 204, 208, 212, 223, 230, 239, 243, 271, 282, 303, 309, 312, 317, 317, 326, 328, 330, 332, 346, 391, 393, 404, 406, 435, 438, 438, 439, 449, 450, 451, 454, 460, 461, 466, 470], "q = (1/2, 0, 1/2)": [41, 44, 46, 47, 57, 59, 64, 65, 68, 68, 69, 74, 75, 78, 82, 82, 83, 84, 97, 107, 107, 114, 124, 138, 143, 153, 164, 171, 171, 174, 177, 205, 215, 220, 224, 234, 236, 250, 260, 292, 297, 310, 310, 316, 322, 322, 330, 334, 340, 341, 395, 400, 423, 424, 438, 440, 444, 448, 449, 451, 451, 454, 457, 459, 461, 462], "q = (0, 0, 1/2)": [41, 43, 43, 45, 47, 56, 62, 66, 70, 72, 73, 73, 77, 79, 81, 83, 89, 90, 93, 98, 101, 113, 141, 141, 143, 160, 171, 174, 177, 183, 193, 209, 211, 213, 218, 224, 236, 245, 266, 285, 301, 306, 310, 317, 322, 328, 329, 330, 339, 340, 384, 390, 407, 410, 435, 438, 438, 443, 445, 449, 449, 454, 460, 464, 465, 469], "q = (1/2, 1/2, 0)": [42, 42, 45, 45, 54, 54, 64, 64, 67, 67, 73, 73, 80, 80, 83, 83, 90, 90, 104, 104, 113, 113, 140, 140, 143, 143, 169, 169, 183, 183, 197, 197, 211, 211, 231, 231, 240, 240, 274, 274, 306, 306, 316, 316, 321, 321, 328, 328, 339, 339, 390, 390, 406, 406, 435, 435, 445, 445, 446, 446, 452, 452, 460, 460, 468, 468], "q = (0, 1/2, 1/2)": [43, 43, 46, 46, 52, 52, 64, 64, 70, 70, 75, 75, 78, 78, 84, 84, 89, 89, 100, 100, 107, 107, 139, 139, 150, 150, 172, 172, 186, 186, 199, 199, 212, 212, 229, 229, 237, 237, 272, 272, 303, 303, 314, 314, 326, 326, 329, 329, 337, 337, 386, 386, 409, 409, 439, 439, 443, 443, 444, 444, 451, 451, 460, 460, 468, 468], "q = (1/2, 1/2, 1/2)": [43, 43, 45, 45, 57, 57, 65, 65, 69, 69, 72, 72, 74, 74, 82, 82, 87, 87, 104, 104, 112, 112, 132, 132, 147, 147, 160, 160, 174, 174, 200, 200, 215, 215, 225, 225, 247, 247, 274, 274, 302, 302, 317, 317, 320, 320, 329, 329, 342, 342, 395, 395, 424, 424, 443, 443, 445, 445, 450, 450, 451, 451, 455, 455, 462, 462]}, "dispersion_cm-1": {"(ζ, 0, 0)": {"ζ = 0": [0, 0, 0, 47, 47, 49, 50, 60, 60, 63, 71, 72, 74, 76, 77, 78, 83, 87, 96, 104, 104, 113, 143, 143, 145, 153, 155, 159, 162, 171, 175, 199, 204, 207, 225, 225, 230, 237, 275, 286, 289, 293, 315, 321, 322, 337, 338, 343, 347, 354, 386, 400, 405, 413, 435, 441, 441, 442, 448, 449, 455, 455, 455, 456, 461, 461], "ζ = 1/4*": [29, 29, 44, 45, 48, 56, 58, 61, 64, 64, 73, 75, 77, 78, 79, 82, 83, 85, 99, 107, 110, 111, 137, 140, 143, 155, 162, 162, 173, 176, 179, 204, 206, 211, 217, 231, 232, 241, 273, 284, 295, 301, 316, 318, 319, 332, 334, 336, 341, 352, 388, 398, 402, 410, 436, 438, 440, 441, 448, 450, 451, 455, 459, 461, 461, 466], "ζ = 1/2": [39, 42, 44, 46, 48, 58, 63, 64, 67, 70, 76, 76, 79, 80, 81, 82, 84, 88, 101, 107, 109, 118, 133, 140, 141, 162, 163, 165, 177, 187, 191, 204, 208, 212, 223, 230, 239, 243, 271, 282, 303, 309, 312, 317, 317, 326, 328, 330, 332, 346, 391, 393, 404, 406, 435, 438, 438, 439, 449, 450, 451, 454, 460, 461, 466, 470]}, "(0, ζ, 0)": {"ζ = 0": [0, 0, 0, 47, 47, 49, 50, 60, 60, 63, 71, 72, 74, 76, 77, 78, 83, 87, 96, 104, 104, 113, 143, 143, 145, 153, 155, 159, 162, 171, 175, 199, 204, 207, 225, 225, 230, 237, 275, 286, 289, 293, 315, 321, 322, 337, 338, 343, 347, 354, 386, 400, 405, 413, 435, 441, 441, 442, 448, 449, 455, 455, 455, 456, 461, 461], "ζ = 1/4*": [17, 22, 31, 44, 47, 47, 48, 56, 63, 64, 70, 74, 75, 75, 76, 78, 84, 86, 98, 104, 104, 112, 143, 143, 146, 152, 153, 159, 163, 167, 180, 195, 207, 210, 223, 227, 233, 235, 276, 284, 290, 292, 316, 319, 325, 336, 337, 341, 350, 354, 386, 397, 407, 412, 437, 441, 442, 443, 447, 449, 453, 455, 456, 457, 461, 461], "ζ = 1/2": [32, 32, 41, 41, 44, 44, 49, 49, 67, 67, 71, 71, 75, 75, 80, 80, 85, 85, 104, 104, 106, 106, 143, 143, 147, 147, 156, 156, 165, 165, 188, 188, 212, 212, 225, 225, 234, 234, 279, 279, 291, 291, 317, 317, 330, 330, 338, 338, 353, 353, 390, 390, 410, 410, 440, 440, 444, 444, 448, 448, 453, 453, 457, 457, 461, 461]}, "(0, 0, ζ)": {"ζ = 0": [0, 0, 0, 47, 47, 49, 50, 60, 60, 63, 71, 72, 74, 76, 77, 78, 83, 87, 96, 104, 104, 113, 143, 143, 145, 153, 155, 159, 162, 171, 175, 199, 204, 207, 225, 225, 230, 237, 275, 286, 289, 293, 315, 321, 322, 337, 338, 343, 347, 354, 386, 400, 405, 413, 435, 441, 441, 442, 448, 449, 455, 455, 455, 456, 461, 461], "ζ = 1/4*": [28, 30, 44, 46, 47, 56, 60, 61, 66, 66, 69, 73, 77, 78, 78, 79, 86, 88, 94, 101, 102, 113, 140, 142, 145, 162, 162, 166, 170, 176, 177, 204, 209, 211, 216, 227, 233, 242, 269, 287, 295, 299, 313, 319, 321, 332, 334, 337, 344, 350, 384, 396, 404, 412, 435, 439, 440, 443, 447, 448, 451, 454, 458, 461, 462, 465], "ζ = 1/2": [41, 43, 43, 45, 47, 56, 62, 66, 70, 72, 73, 73, 77, 79, 81, 83, 89, 90, 93, 98, 101, 113, 141, 141, 143, 160, 171, 174, 177, 183, 193, 209, 211, 213, 218, 224, 236, 245, 266, 285, 301, 306, 310, 317, 322, 328, 329, 330, 339, 340, 384, 390, 407, 410, 435, 438, 438, 443, 445, 449, 449, 454, 460, 464, 465, 469]}}, "density_of_states": {"bin_width_cm-1": 25, "percent_of_modes": [0, 7, 11, 10, 5, 5, 6, 4, 5, 5, 2, 3, 7, 7, 0, 3, 3, 9, 9]}, "mean_frequency_cm-1": 233, "mean_frequency_by_element_cm-1": {"Au": 76, "Sn": 126, "P": 316}, "debye_temperature_of_the_mean_frequency_K": 447, "widest_gap_cm-1": 29, "branch_groups": [{"branches": 38, "range_cm-1": [0, 250], "kinetic_energy_percent": {"Au": 47, "P": 38, "Sn": 15}}, {"branches": 12, "range_cm-1": [260, 355], "kinetic_energy_percent": {"P": 96}}, {"branches": 4, "range_cm-1": [384, 424], "kinetic_energy_percent": {"P": 100}}, {"branches": 12, "range_cm-1": [435, 470], "kinetic_energy_percent": {"P": 100}}], "zero_point_energy_meV_per_atom": 43.4, "vibrational_free_energy_meV_per_atom": {"50 K": 43, "100 K": 39, "200 K": 21, "298 K": -5, "600 K": -127, "1000 K": -347}, "vibrational_entropy_J_per_K_mol_atoms": {"50 K": 4.3, "100 K": 10.9, "200 K": 21.9, "298 K": 30.1, "600 K": 46.3, "1000 K": 58.8}, "isochoric_heat_capacity_J_per_K_mol_atoms": {"50 K": 6.8, "100 K": 12.5, "200 K": 19.1, "298 K": 21.8, "600 K": 24.1, "1000 K": 24.6}, "isochoric_specific_heat_at_298_K_J_per_g_K": 0.259, "mean_on_site_force_constant_N_per_m": {"Au": 86, "Sn": 135, "P": 206}, "rms_displacement_along_one_axis_at_298_K_Å": {"Au": 0.1, "Sn": 0.084, "P": 0.078}, "rms_displacement_along_one_axis_at_0_K_Å": {"Au": 0.036, "Sn": 0.037, "P": 0.046}, "rms_displacement_by_axis_at_298_K_Å": {"Au": {"a": 0.09, "b": 0.12, "c": 0.087}, "Sn": {"a": 0.083, "b": 0.085, "c": 0.083}, "P": {"a": 0.079, "b": 0.078, "c": 0.078}}}, "structure": {"cell": {"a": 6.331, "b": 11.06, "c": 6.449, "beta": 108.72}, "sites": [["Au", "2e", 0.0715, 0.25, 0.3157], ["Au", "4f", 0.3146, 0.6, 0.6881], ["Sn", "2e", 0.69, 0.25, 0.9585], ["P", "2e", 0.2635, 0.25, 0.7146], ["P", "4f", 0.1653, 0.0788, 0.8337], ["P", "4f", 0.2004, 0.5882, 0.2908], ["P", "4f", 0.2812, 0.0917, 0.195]], "relaxed_in": "r²SCAN", "starting_structure": "a calculated one from the Materials Project"}, "ground_state": {"method": "r²SCAN", "program": "dft", "energy_above_hull_meV_per_atom": 0, "magnetic_order": "none"}, "notes_on_the_results": {"notes": ["With so small a gap the electrons are smeared by 0.15 eV, as a metal's are, which can put some of them across it.", "The band gap in r²SCAN is too small for Born charges, so the LO–TO splitting is left out near Γ, and the top of each band of modes may be too low. So may the highest frequency, and any gap between the bands may be too wide or not be real.", "The zone's boundary is listed only where a wave doubles the cell. The softest mode there has 69% of its kinetic energy on Au, 18% on P and 13% on Sn.", "The remaining notes are on the crystal's structure and ground state.", "In r²SCAN, a gap as narrow as this crystal's is often half the real one, or less."]}, "run_times": {"this_property": ["r²SCAN single point, 164 runs: from 52 s (22 atoms, 256 k-points) to 12 min (44 atoms, 128 k-points) on 16 vCPUs, summing to 8.1 h.", "phonopy, phonon spectrum and thermal properties from given force constants (22 atoms): 3 s on 4 vCPUs (Intel Xeon).", "phonopy, phonon density of states from given force constants (22 atoms): 2 s on 4 vCPUs (Intel Xeon).", "phonopy, phonon dispersion from given force constants (22 atoms): 2 s on 4 vCPUs (Intel Xeon).", "Together these used 130 vCPU-hours."]}}